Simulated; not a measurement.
{"formula": "HgBeTe2", "space_group": "I-42d", "property": "point defect", "of": {"defect": "interstitial H"}, "method": {"name": "r²SCAN+rVV10 supercell at one k-point, searched from several starting structures in PBEsol, corrected for its size, and set against HSE06's band edges", "program": "VASP 6.6.1, with our DFT code for the band edges and the permittivity, and pydefect 0.10.1 for the correction", "known_error": "Hydrogen's levels were 0.07 eV from measured ones on average in eight semiconductors; formation energies were 0.5 eV off for Schottky and Frenkel pairs, nearly all in halides, and a like calculation of neutral oxygen vacancies was 0.8 eV off."}, "notes": ["Charges from +1 to −1 were calculated, in a supercell of 48 atoms whose images lie 11.3 Å apart. There, at one mean-value k-point, away from Γ, VASP relaxed ten defect structures with PBEsol, and then, with r²SCAN+rVV10, the best at each charge that the defect held. A relaxation stops, often at its first step in the second functional, once it is predicted to gain under 4 meV more in the first or 8 meV in the second, and that gain is counted. One that runs out of steps may have up to 50 meV left. The size correction (after Kumagai and Oba) uses a static permittivity of 14.5 to 15.0 by axis.", "H₂ is taken as no richer than at 1000 K and 1 bar, and all else is at 0 K.", "Only its likeliest places were calculated, so a lower one may have been missed. Only the nearest neighbours are listed, so longer bonds may be left out.", "The remaining notes are on the crystal's structure and ground state.", "The gap in r²SCAN+rVV10 is typically 20 to 30% too narrow, by our tests.", "With spin–orbit coupling a gap in r²SCAN+rVV10 is usually too narrow, so it needn't be nearer the real one than the gap without."], "values": {"host_band_gap_eV": 1.91, "stable_charges": [1, -1], "transition_levels": [{"charges": "+1/-1", "above_valence_band_eV": 0.91, "below_conduction_band_eV": 1.0}], "formation_energy_with_fermi_level_at_valence_band_top_eV": {"+1": 1.1, "0": 2.48, "-1": 2.92}, "formation_energy_with_fermi_level_in_mid_gap_eV": 1.97, "growth_for_these_energies": {"favours_the_defect": "most", "chemical_potentials_from_elements_at_0_K_eV": {"H": -0.71}, "in_equilibrium_with": ["H₂ gas at 1000 K and 1 bar"]}, "capture_of_a_carrier": {"charge_before": 0, "captures": "hole", "zero_phonon_line_eV": 1.38, "relaxation_energy_eV": 0.42, "mean_phonon_energy_meV": 113, "huang_rhys_factor": null, "classical_barrier_to_nonradiative_capture_eV": 0.55, "emission_peak_if_radiative_eV": 0.96, "emission_width_at_300_K_eV": 0.52}}, "structure": {"cell": {"a": 6.127, "c": 11.804}, "sites": [["Hg", "4a", 0, 0, 0], ["Be", "4b", 0, 0, 0.5], ["Te", "8d", 0.3021, 0.25, 0.125]], "relaxed_in": "r²SCAN+rVV10", "starting_structure": "a calculated one from the Alexandria database"}, "ground_state": {"method": "r²SCAN+rVV10", "program": "our DFT code", "energy_above_hull_meV_per_atom": 13, "magnetic_order": "none"}, "notes_on_the_results": {"notes": ["Aligned by the mean electrostatic potential, HSE06's valence-band top lies 0.24 eV below r²SCAN+rVV10's, and its conduction-band bottom 0.22 eV above r²SCAN+rVV10's, whose gap is 1.44 eV with the supercell's settings. These values leave out spin–orbit coupling, which narrows the ground state's gap by 0.27 eV. Unless it is said below, a deep level stays put while those edges move, so its depth changes by that edge's shift.", "The level (+1/−1) takes more than one electron at once (negative U), and there the charge 0 lies 0.46 eV higher.", "At a charge of +1, it has 1 Te at 1.70 Å, and one Hg atom has moved 0.7 Å away from it. At a charge of −1, it has 1 Be at 1.36 Å, and one Be atom has moved 1.2 Å towards it.", "At a charge of 0 the defect can capture a hole from the valence-band top, which frees 1.38 eV. The atoms then move, by 5.7 amu^½ Å in mass-weighted distance, and give 0.42 eV to phonons, so the emission peaks at 0.96 eV. Of that relaxation, 0.06 eV is the correction for the cell's size, mostly for the ions' polarisation beyond it. The motion and its forces are only those within the cell. By the forces that set off that motion, the phonons' mean energy is 113 meV, and so the Huang–Rhys factor is 3.7. That makes the band 0.51 eV wide at half its height in the cold, and 0.52 eV at 300 K. The two states' parabolas cross 0.55 eV up, which is the classical barrier to capture without light. Any error in HSE06's gap passes into these energies. This capture is at the level (+1/0), 1.38 eV above the valence-band top and 0.53 eV below the conduction-band bottom. That isn't among the levels above, since the state at a charge of 0 misses being stable by 0.46 eV where it comes nearest. In that state, with one unpaired electron and 48% of the atoms' spin on one Te and one Hg, it has 1 Hg at 1.85 Å and 1 Te at 1.85 Å. Stiff modes rule the phonons' mean energy, and far softer ones the atoms' motion, so that Huang–Rhys factor can't be trusted. In our tests in GaN, this method's emission peaks were 0.15 to 0.9 eV too low."]}, "run_times": {"this_property": ["Our DFT code, r²SCAN single point, 2 runs (8 atoms): 9 s (75 k-points) and 15 s (200 k-points) on 4 vCPUs (AMD EPYC).", "Our DFT code, r²SCAN single point with band energies, 3 runs (8 atoms): from 8 s (5×5×5 k-mesh, bands at 4 k-points) to 14 s (75 k-points, bands at 19 k-points) on 4 vCPUs (AMD EPYC), summing to 36 s.", "Our DFT code, HSE06 single point with band energies (8 atoms, 75 k-points, bands at 3 k-points): 49 s on 16 vCPUs (AMD EPYC).", "Our DFT code, r²SCAN DFPT Γ-point phonons, permittivity and Born charges with their ground state (8 atoms, 5×5×5 k-mesh, 7×7×7 k-mesh for the density and further k-points of its own for the field's response): 84 s on 16 vCPUs (AMD EPYC).", "pydefect, finite-size charge corrections, 12 runs: 2 to 3 s each on 4 vCPUs, summing to 26 s.", "Its runs, timed or not, include those on the perfect crystal, and any on an element, but not those behind its hull of competing phases."]}}